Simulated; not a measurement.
{"formula": "Sr2Sb3", "space_group": "P2_1/c", "property": "orbital make-up of the electronic states", "method": {"name": "r²SCAN+rVV10, with Löwdin's projections of the states", "program": "our DFT code", "known_error": "In our tests on 61 crystals, our DFT code and VASP agreed within 0.05 eV on a centre and 1 point on a share nine times in ten, but another choice of orbitals often changes a share by 10 to 60% of itself, and typically moves a centre by 0.1 eV, or by 0.3 for an early metal's d and 0.7 for a metal's p."}, "notes": ["Our DFT code projects the states on free atoms' orbitals, made orthogonal by Löwdin's method, and our own script averages over energy, so counts and shares are approximate.", "A shell's centre is the mean energy of the middle 80% of its filled states, over all its element's atoms, and its marks are the means around their 10% and 90% points. Its count includes its share of the bonds, so a formally empty shell has one too.", "Energies are from the valence-band top, and states are counted down to −17 eV. A shell may have gaps between its marks, so its centre is a mean and needn't be a level. Weight in a distant band can pull a mark far out, and the centre too.", "The shares of the highest filled and the lowest empty state are means over any states that are degenerate with them. Those within 0.3 eV can differ, since a flatter band nearby can outweigh that state.", "The rest of the states lies in shells that aren't named, such as most elements' outer s, or in no orbital, as between the atoms. Most metals' empty p shells aren't projected on, so their neighbours' counts and shares take in part of that weight.", "The empty d shell of Sr is projected on for the shares, and not for the counts.", "The d shell of Sr is wide enough to take in part of the neighbours' states, so its weight in the filled states can be too high.", "These states are calculated without spin–orbit coupling, which would split Sb 5p."], "caution": "The crystal's structure or ground state is in some doubt; see the notes after the results.", "values": {"filled_shells": {"Sb 5s": {"electrons_per_atom": 1.8, "centre_eV": -8.98, "lower_mark_eV": -10.8, "upper_mark_eV": -5.4}, "Sb 5p": {"electrons_per_atom": 4.0, "centre_eV": -2.23, "lower_mark_eV": -4.9, "upper_mark_eV": -0.7}}, "shares_within_0.3_eV_of_the_valence_band_top_percent": {"Sb 5p": 74, "Sr 4d": 16, "Sb 5s": 6, "the rest": 4}, "shares_within_0.3_eV_of_the_conduction_band_bottom_percent": {"Sb 5p": 55, "Sr 4d": 28, "Sb 5s": 10, "the rest": 7}, "shares_of_the_highest_filled_state_percent": {"Sb 5p": 79, "Sr 4d": 11, "Sb 5s": 5, "the rest": 4}, "shares_of_the_lowest_empty_state_percent": {"Sb 5p": 53, "Sr 4d": 25, "Sb 5s": 14, "the rest": 8}}, "structure": {"cell": {"a": 6.687, "b": 12.99, "c": 15.247, "beta": 90.2}, "sites": [["Sr", "4e", 0.0084, 0.2223, 0.2434], ["Sr", "4e", 0.2466, 0.1266, 0.9949], ["Sr", "4e", 0.2535, 0.6239, 0.0047], ["Sr", "4e", 0.4894, 0.529, 0.2465], ["Sb", "4e", 0.0289, 0.0296, 0.6635], ["Sb", "4e", 0.0902, 0.546, 0.6548], ["Sb", "4e", 0.2346, 0.116, 0.423], ["Sb", "4e", 0.2642, 0.6326, 0.4274], ["Sb", "4e", 0.4194, 0.7041, 0.659], ["Sb", "4e", 0.4671, 0.2219, 0.6586]], "relaxed_in": "r²SCAN+rVV10", "starting_structure": "a calculated one from the Materials Project"}, "ground_state": {"method": "r²SCAN+rVV10", "program": "our DFT code", "energy_above_hull_meV_per_atom": 0, "magnetic_order": "none"}, "notes_on_the_results": {"notes": ["The remaining notes are on the crystal's structure and ground state.", "An estimate puts this formula's other structure higher. It rests on a stored DFT result in our DFT code's r²SCAN, shifted by a fit to the scale of our DFT code's r²SCAN+rVV10. Only the shift depends on a structure that a learned potential relaxed.", "In r²SCAN+rVV10, a gap as narrow as this crystal's is often half the real one, or less."]}, "run_times": {"this_property": ["Our DFT code, r²SCAN+rVV10 single point with density of states, 2 runs (40 atoms, 45 k-points, 180-point k-mesh for the density of states): 8.1 to 8.2 min each on 16 vCPUs (AMD EPYC).", "Of these, the runs added for the analysis of the shells (methods run: r²SCAN+rVV10) used 2.2 vCPU-hours.", "Of these, the runs added for the analysis of the band edges (methods run: r²SCAN+rVV10) used 2.2 vCPU-hours.", "A calculation may also rest on runs that weren't added for it."]}}